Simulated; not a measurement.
{"formula": "Cs6Au5Br", "space_group": "C2/m", "property": "orbital make-up of the electronic states", "method": {"name": "r²SCAN, with Löwdin's projections of the states", "program": "our DFT code", "known_error": "In our tests on 61 crystals, our DFT code and VASP agreed within 0.05 eV on a centre and 1 point on a share nine times in ten, but another choice of orbitals often changes a share by 10 to 60% of itself, and typically moves a centre by 0.1 eV, or by 0.3 for an early metal's d and 0.7 for a metal's p."}, "notes": ["Our DFT code projects the states on free atoms' orbitals, made orthogonal by Löwdin's method, and our own script averages over energy, so counts and shares are approximate.", "A shell's centre is the mean energy of the middle 80% of its filled states, over all its element's atoms, and its marks are the means around their 10% and 90% points. Its count includes its share of the bonds, so a formally empty shell has one too.", "Energies are from the valence-band top, and states are counted down to −12 eV, or −17 for Cs 5p and Br 4p. A shell may have gaps between its marks, so its centre is a mean and needn't be a level. Weight in a distant band can pull a mark far out, and the centre too.", "The shares of the highest filled and the lowest empty state are means over any states that are degenerate with them. Those within 0.3 eV can differ, since a flatter band nearby can outweigh that state.", "The empty d shell of Cs isn't projected on, so the other atoms' shares take in part of that weight.", "These states are calculated without spin–orbit coupling, which would split Au 5d, Br 4p and Cs 5p.", "The remaining notes are on the crystal's structure and ground state.", "In an intermetallic compound, boride, carbide or silicide of a transition metal, the gap in r²SCAN can be too wide as well as too narrow."], "caution": "Some of these results are doubtful; see the notes after them.", "values": {"filled_shells": {"Cs 5p": {"electrons_per_atom": 6.0, "centre_eV": -7.67, "lower_mark_eV": -7.8, "upper_mark_eV": -7.6}, "Au 5d": {"electrons_per_atom": 10.0, "centre_eV": -1.29, "lower_mark_eV": -1.4, "upper_mark_eV": -1.2}, "Br 4p": {"electrons_per_atom": 5.8, "centre_eV": -1.63, "lower_mark_eV": -1.7, "upper_mark_eV": -1.4}}, "shares_within_0.3_eV_of_the_valence_band_top_percent": {"Au 5d": 1, "Br 4p": 1, "the rest": 98}, "shares_within_0.3_eV_of_the_conduction_band_bottom_percent": {"Br 4p": 2, "the rest": 98}, "shares_of_the_highest_filled_state_percent": {"Au 5d": 1, "the rest": 99}, "shares_of_the_lowest_empty_state_percent": {"Br 4p": 3, "the rest": 97}}, "structure": {"cell": {"a": 8.92, "b": 15.452, "c": 8.922, "beta": 109.47}, "sites": [["Cs", "4i", 0.2505, 0, 0.7493], ["Cs", "8j", 0.2496, 0.3337, 0.7499], ["Au", "2a", 0, 0, 0], ["Au", "4g", 0, 0.3336, 0], ["Au", "4h", 0, 0.1668, 0.5], ["Br", "2d", 0, 0.5, 0.5]], "relaxed_in": "r²SCAN", "starting_structure": "a calculated one from the Alexandria database"}, "ground_state": {"method": "r²SCAN", "program": "our DFT code", "energy_above_hull_meV_per_atom": 55, "magnetic_order": "none"}, "notes_on_the_results": {"notes": ["The highest energy at which Cs 5p holds most of the states is −7.51 eV, and the next band begins 5.80 eV above that.", "The rest of the states lies in shells that aren't named, such as most elements' outer s, or in no orbital, as between the atoms. At the valence-band top and conduction-band bottom it is so large that the named shells are a poor description. Most metals' empty p shells aren't projected on, so their neighbours' counts and shares take in part of that weight."]}, "run_times": {"this_property": ["Our DFT code, r²SCAN single point with density of states (12 atoms, 48 k-points, 448-point k-mesh for the density of states): 83 s on 16 vCPUs (Intel Xeon)."]}}